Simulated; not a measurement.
{"formula": "RhGeO4", "space_group": "Cmmm", "property": "magnetocrystalline anisotropy and orbital moments", "method": {"name": "r²SCAN with spin–orbit coupling, by second variation with a local stand-in for r²SCAN's exchange–correlation kernel in the spins' response", "program": "dft", "known_error": "On 20 ferromagnetic metals in our tests, given their measured structures and orders, it had the measured easy direction for 15 and the anisotropy constant within a factor of two for 10, but another order can reverse its sign."}, "notes": ["These values belong to the calculated collinear order, which may well not be the real one, and another order would have others.", "The finest k-mesh has 3,136 points, with 76 empty bands and a smearing of 0.1 eV.", "An element's sites are numbered as they come in the structure.", "The remaining notes are on the crystal's structure and ground state.", "Without a U, r²SCAN can turn an insulating oxide or halide with moments into a metal.", "r²SCAN can give a metal moments that are too large, or that the real one lacks, and can choose the wrong order."], "caution": "The crystal's structure or ground state is in some doubt; see the notes after the results.", "values": {"anisotropy_constant_MJ_per_m3": null}, "structure": {"cell": {"a": 6.317, "b": 6.34, "c": 2.979}, "sites": [["Rh", "2a", 0, 0, 0], ["Ge", "2c", 0.5, 0, 0.5], ["O", "4h", 0.2008, 0, 0.5], ["O", "4i", 0, 0.3132, 0]], "relaxed_in": "r²SCAN", "starting_structure": "a calculated one from the Open Quantum Materials Database"}, "ground_state": {"method": "r²SCAN", "program": "dft", "energy_above_hull_meV_per_atom": 69, "magnetic_order": "antiferromagnetic"}, "notes_on_the_results": {"notes": ["None of the figures below is given as a value, since it is an oxide or a halide that comes out as a metal, which is often false and then spoils the anisotropy.", "Spin–orbit coupling is added to the collinear state by second variation. In r²SCAN the spin moments within atomic spheres are Rh ±0.40, O1 ±0.14 μB.", "The easiest direction comes out as [−0.01 1 0]. Spins along [1 0.01 0] cost 2.30 meV per magnetic atom more, and along c, the hardest, 2.35. The barrier between the first two is K = 6.19 MJ/m³, to within about 0.31 from the k-points and their smearing. The order has less symmetry than the crystal, and this is for the domain whose spins are reversed by the shortest step along [1 −1 0] and kept by that along [110].", "Orbital moments within atomic spheres, in second variation, with the spins along [−0.01 1 0] and then along [1 0.01 0], and positive where parallel to the atom's spin: Rh 0.091 and 0.028; O1 0.000 and 0.009; O2 0.003 and 0.001 μB.", "In the calculated order, spins are parallel out to 2.98 Å, and opposed in half of the Rh–Rh pairs at 4.48 Å and in half at 5.38 Å. The real crystal's pattern can be another.", "The remaining notes are on the crystal's structure and ground state.", "Another structure of this formula, one from Alexandria in space group I4_1md, lies 47 meV per atom below the crystal.", "The ground state leaves out spin–orbit coupling, which is strong on Rh, and can change or remove the moments, and with them the order and any gap."]}, "run_times": {"this_property": ["r²SCAN single point with force-theorem magnetic anisotropy, 2 runs (12 atoms, 392 k-points, spin-polarised): 56 s and 2.7 min (3,136-point k-mesh for the non-self-consistent bands) on 16 vCPUs (Intel Xeon).", "pymatgen, Ewald sums of magnetic dipoles: 1 s on 4 vCPUs (Intel Xeon).", "Together these used 58 vCPU-minutes."]}}